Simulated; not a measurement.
{"formula": "NbW2B4", "space_group": "Immm", "property": "electric field gradients and quadrupole couplings", "method": {"name": "r²SCAN", "program": "dft", "known_error": "In our tests on 74 crystals, 83 quadrupole couplings of various elements lay typically 10% from the measured ones, and within 25% four times in five, though small ones can be far off."}, "notes": ["The gradients are for atoms at rest. Vzz is the tensor's principal value of largest size. A coupling is the size of eQVzz/h, for the isotope's tabulated quadrupole moment Q (Stone, IAEA, INDC(NDS)-0833, 2021). A site's number counts its element's sites in the structure's order.", "Spin–orbit coupling is left out, which can move the gradients at and beside W. In our tests it moved some heavy elements' by next to nothing, and Bi's in Bi₂Se₃ by over half.", "We haven't compared a gradient at W with measurement, so the known error doesn't cover it."], "caution": "Some of these results are doubtful; see the notes after them.", "values": {"sites": {"Nb": {"Vzz_1e21_V_per_m2": 2.84, "asymmetry": 0.24, "isotope": "93Nb", "quadrupole_coupling_size_MHz": 22.0, "highest_NQR_line_MHz": 3.65}, "W": {"Vzz_1e21_V_per_m2": 7.9, "asymmetry": 0.43}, "B1": {"Vzz_1e21_V_per_m2": -0.23, "asymmetry": 0.1, "Vzz_axis": "along b", "isotope": "11B", "quadrupole_coupling_size_MHz": 0.223, "highest_NQR_line_MHz": 0.112}, "B2": {"Vzz_1e21_V_per_m2": -0.21, "asymmetry": 0.64, "Vzz_axis": "along b", "isotope": "11B", "quadrupole_coupling_size_MHz": 0.21, "highest_NQR_line_MHz": 0.112}}}, "structure": {"cell": {"a": 3.095, "b": 3.209, "c": 13.873}, "sites": [["Nb", "2a", 0, 0, 0], ["W", "4j", 0.5, 0, 0.186], ["B", "4i", 0, 0, 0.4339], ["B", "4j", 0.5, 0, 0.364]], "relaxed_in": "r²SCAN", "starting_structure": "a calculated one from the Alexandria database"}, "ground_state": {"method": "r²SCAN", "program": "dft", "energy_above_hull_meV_per_atom": 8, "magnetic_order": "none"}, "notes_on_the_results": {"notes": ["By Löwdin's projections, B1's p orbital along the axis of Vzz holds 0.93 electrons, and the two across it 0.84 each on average; B2's p orbital along the axis of Vzz holds 0.93 electrons, and the two across it 0.87 each on average. These counts move charge from anions to cations, so they compare only between sites with like neighbours, and to about 0.03 electron. In our tests an imbalance of under 0.2 electron followed the gradient poorly.", "At Nb and W, a coarser mesh of k-points may change the gradient by up to a quarter, or by 0.04 × 10²¹ V/m² where it is small."]}, "run_times": {"this_property": ["r²SCAN single point with electric field gradients, 2 runs (7 atoms): 6 s (2,700 k-points) and 10 s (5,760 k-points) on 16 vCPUs (AMD EPYC).", "r²SCAN single point (7 atoms, 1,280 k-points): 18 s on 4 vCPUs (AMD EPYC).", "Together these used 5.5 vCPU-minutes."]}}